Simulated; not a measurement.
{"formula": "FeTe", "space_group": "Cmme", "property": "magnetic ground state among collinear orders", "method": {"name": "r²SCAN+rVV10", "program": "dft", "known_error": "On insulators without a U in our tests, it told rightly whether a magnet has a net moment or is an antiferromagnet in 124 of 135, missed measured ordered moments by 0.4 μB on average, and gave an order to 9 of 22 that really have none."}, "notes": ["The moments are spins alone, and a site's is that within a sphere whose radius is about 0.4 of its atom's shortest bond.", "The values with spin–orbit coupling rest on a further run, with no atom moved and the spins started along c. All the others leave it out.", "In square sheets of Fe in tetrahedra, r²SCAN gives moments that are too large, and often a gap. Real crystals with such sheets are mostly metals, with smaller moments or, as in FeSe and LiFeAs, no magnetic order."], "caution": "Some of these results are doubtful; see the notes after them.", "values": {"magnetic_order": "antiferromagnetic", "kind_of_order_is_decided_in_this_method": true, "net_moment_μB_per_formula_unit": 0.0, "site_moments_μB": {"Fe": [3.06, -3.06]}, "with_spin_orbit": {"sizes_of_spin_moments_μB": {"Fe": 3.06}}, "without_it_on_the_same_k_points": {"sizes_of_spin_moments_μB": {"Fe": 3.06}}, "list_of_orders": [{"order": "the ground state's order (spins opposed in half of the Fe–Fe pairs at 2.85 Å, all at 4.03 Å and all at 6.22 Å)", "energy_meV_per_magnetic_atom": -294}, {"order": "spins opposed in half of the Fe–Fe pairs at 2.85 Å, all at 4.03 Å and none at 6.22 Å", "energy_meV_per_magnetic_atom": -292}, {"order": "spins opposed in half of the Fe–Fe pairs at 2.85 Å, half at 4.03 Å and all at 6.22 Å", "energy_meV_per_magnetic_atom": -194}, {"order": "spins opposed in none of the Fe–Fe pairs at 2.85 Å, none at 4.03 Å and all at 6.22 Å", "energy_meV_per_magnetic_atom": -16.9}, {"order": "spins opposed in all of the Fe–Fe pairs at 2.85 Å, none at 4.03 Å and none at 6.22 Å", "energy_meV_per_magnetic_atom": -12.0}, {"order": "parallel spins", "energy_meV_per_magnetic_atom": 0}]}, "structure": {"cell": {"a": 5.499, "b": 5.883, "c": 6.217}, "sites": [["Fe", "4a", 0.25, 0, 0], ["Te", "4g", 0, 0.25, 0.2675]], "relaxed_in": "r²SCAN+rVV10", "starting_structure": "a calculated one from the Materials Project"}, "measured": ["The measured magnetic order is antiferromagnetic, bicollinear, in a monoclinic phase that forms on cooling, by neutron diffraction, on single crystals of Fe₁.₀₆Te, at low temperature, for the crystal whose published structure has space group P4/nmm (Fobes et al., arXiv:1509.05930, 2015).", "A real order can be non-collinear, or repeat over a longer distance than any of the few arrangements that are calculated."], "ground_state": {"method": "r²SCAN+rVV10", "program": "dft", "energy_above_hull_meV_per_atom": 0}, "notes_on_the_results": {"notes": ["By their coarse meshes of k-points, the list's energies can be several meV off.", "The crystal's relaxation began in space group P4/nmm with 4 atoms in the primitive cell, and didn't keep that symmetry.", "Only estimates put some other structures of this formula higher, so one may still be lower. They rest partly on a stored DFT result in the DFT code's r²SCAN, shifted by a fit to the scale of the DFT code's r²SCAN+rVV10, and partly on a structure that a learned potential relaxed, and DFT didn't.", "Spins are parallel out to 2.75 Å, and opposed in all of the Fe–Fe pairs at 2.94 Å and in all at 4.03 Å.", "This is the lowest state found from 23 collinear starts. The list's distances and energies, per Fe, are from rougher runs with fewer k-points, on one structure from earlier in the search, far from the final one. With the two compared states relaxed and with the full k-points, this state lies 133 meV per Fe below parallel spins. The list leaves out further states, from −8.2 up. In the list, the states at −194, −16.9, −12.0 and 0 are metals."]}}